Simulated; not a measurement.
{"material": "amorphous SiO₂/largely crystalline HfO₂ with an oxide layer of 75% Al and 25% Ag", "family": "dipole layers between amorphous silica and largely crystalline hafnia", "design": {"dopant": "Al", "codopant": "Ag", "share": 25}, "added_cations_1e14_per_cm2": {"Ag": 1.81, "Al": 5.44}, "method": "Learned potentials made this structure. NEP89 quenched the two films, and PET-MAD relaxed them, and then, with every mass set to 25 u, melted the middle of the stack at 5000 K, held it at 3200 K for 4.5 ps, cooled it to 1400 K in 9 ps and then to 100 K, and relaxed it. r²SCAN at 500 eV (PAW, Γ point, dipole correction) then relaxed it for up to 12 steps, towards 0.12 eV/Å. Atoms tagged 0 stayed where the potentials put them, and those tagged 2 moved as one body. The undoped stacks' and crystalline oxides' values were calculated beforehand in the DFT code, with the same PAW files. A threshold shift is the vacuum step of a blank, which is the same stack with a layer of HfO₂, less this stack's.", "check_against_measurements": "This method missed its check: for six elements, differences between mean shifts were 0.32 V off, where 0.25 was allowed and predicting no change gives 0.44. That supports a large change's direction, and not its size. The other quantities are unchecked. No measured shift was compared for Ag. Measured with Al alone, in other stacks: +40 mV for each 10¹⁴/cm² (Suarez-Segovia et al., IEEE Electron Device Letters), and +0.12 V for 0.56 nm of its oxide (Zheng et al., IEEE Transactions on Electron Devices, 2022).", "limits": "There is no silicon channel, gate metal or fixed charge, and the layer was put at the interface by hand. The potentials have no explicit long-range electrostatics. PET-MAD's energies favour large dipoles more than r²SCAN's do, so it probably exaggerates differences between layers. The slab's free faces can set its gap. The melt's height is fixed by an assumed volume for each oxide, which the added thickness mostly repeats.", "note": "This is one small glass. Its step scatters from glass to glass by 0.6 to 1.2 V, depending on the layer, so only the mean of many is a prediction. A state's shares are as the DFT code divides it among the atoms, and another division would give other shares.", "zero_of_the_shifts": "The blank only adds HfO₂ to HfO₂, which should shift nothing, yet its vacuum step lies 0.26 ± 0.05 V from that of the stack with no layer, for an unknown cause. So the zero of these shifts is unsure by about that much, and those from the blank were mostly more negative than the measured ones.", "threshold_shift_of_all_cells_V": {"mean": -0.353, "standard_error": 0.078, "cells": 125, "mean_from_the_stack_with_no_layer": -0.095}, "r2SCAN": {"vacuum_step_hafnia_less_silica_eV": -0.845, "slab_gap_eV": 3.39, "highest_filled_state_shares": {"O": 0.44, "Si": 0.0, "Hf": 0.02, "Al": 0.01, "Ag": 0.53}, "lowest_empty_state_shares": {"O": 0.5, "Si": 0.06, "Hf": 0.03, "Al": 0.01, "Ag": 0.4}, "threshold_shift_V": -1.099, "largest_force_left_eV_per_angstrom": 0.057, "dopants": {"Ag": {"effective_coordination_number": 3.51, "oxygen_bond_angstrom": 2.355, "share_of_its_oxygens_on_Si": 0.67, "share_of_its_oxygens_on_Hf": 0.56}, "Al": {"effective_coordination_number": 4.13, "oxygen_bond_angstrom": 1.795, "share_of_its_oxygens_on_Si": 0.45, "share_of_its_oxygens_on_Hf": 0.64}}, "Si_O_Si_bridges": 40, "oxygens_on_one_Si": 16, "O_O_bonds": 0}, "structure_from_the_learned_potentials": {"cell_angstrom": [10.5, 10.5, 29.0], "elements": "O O O O O Si Si O Si Si Si Si O O O O O O Si O O O Si O Si Si O Si Si O O O O O O Si O O O O Si O O O O Si Si Si O O O Si Si Si O O O O O O O Si O O O Si O O Si Si O O Hf Hf O Hf Hf O Hf O O O O O Hf O O O O Hf O O Hf Hf Hf Hf Hf O Hf O O Hf Hf O O O O O O O O Hf O O Hf O Hf O O O O O Hf O O Hf O O O O O Hf O O O O Hf O Hf O O O Hf O Al Ag O O O Al O Al Al O O O O O Ag O Al Al", "tags": "111000101010110100111100010011000101110011101011010100111101110001110000212121122211121111122121111122212111222222222221211111122122211121121222111111111111111111", "positions_angstrom": [[7.313, 0.737, 10.03], [1.168, 7.965, 9.861], [4.92, 0.153, 10.859], [3.056, 2.138, 5.57], [9.836, 2.84, 7.863], [6.588, 8.017, 8.82], [7.961, 6.976, 11.294], [6.633, 6.939, 7.616], [2.746, 8.235, 9.596], [5.746, 5.693, 7.128], [7.737, 4.906, 13.417], [9.728, 3.36, 6.309], [8.478, 7.954, 12.448], [1.244, 9.959, 14.405], [7.892, 8.933, 8.665], [1.244, 10.262, 11.779], [4.562, 0.267, 6.738], [6.863, 2.815, 7.803], [4.449, 9.422, 11.802], [9.753, 1.356, 12.458], [7.15, 8.243, 14.815], [6.71, 7.437, 10.325], [1.737, 2.535, 6.404], [1.404, 1.349, 7.48], [3.181, 6.99, 6.983], [0.343, 6.586, 10.118], [0.522, 5.616, 8.812], [4.098, 9.515, 7.604], [7.919, 8.51, 16.228], [3.492, 9.956, 12.978], [2.936, 9.624, 8.756], [5.341, 8.984, 8.493], [10.031, 4.957, 6.434], [9.42, 9.936, 10.668], [1.696, 6.51, 6.582], [10.443, 0.512, 11.257], [3.664, 8.311, 10.924], [5.902, 0.016, 14.842], [3.284, 7.019, 8.618], [5.412, 4.876, 8.489], [2.034, 0.083, 13.175], [0.389, 1.628, 10.071], [6.345, 1.654, 12.457], [1.871, 3.975, 7.172], [2.125, 4.28, 19.989], [6.883, 3.196, 6.208], [1.365, 6.076, 13.125], [9.239, 2.29, 13.657], [3.531, 8.483, 6.481], [1.123, 4.517, 13.524], [0.426, 2.668, 5.448], [5.765, 8.984, 14.299], [5.512, 3.273, 8.603], [0.095, 1.511, 8.436], [9.252, 6.706, 10.312], [7.424, 5.596, 11.98], [1.045, 5.951, 11.462], [0.384, 7.182, 13.828], [6.562, 4.777, 6.079], [2.224, 1.704, 13.184], [9.458, 8.615, 15.527], [8.433, 10.241, 9.414], [9.449, 0.382, 8.338], [4.343, 6.039, 6.403], [8.344, 2.953, 5.601], [6.054, 1.321, 10.904], [5.563, 2.665, 10.105], [5.707, 8.853, 12.68], [0.892, 5.282, 7.274], [4.426, 1.811, 6.361], [4.299, 2.592, 7.784], [5.72, 2.302, 5.513], [7.428, 1.785, 23.122], [0.498, 2.985, 19.233], [2.175, 0.641, 23.541], [8.606, 5.55, 18.143], [3.927, 1.792, 23.121], [5.069, 7.83, 18.47], [9.147, 2.117, 16.63], [2.172, 5.895, 23.549], [0.424, 3.045, 21.543], [9.175, 8.334, 23.491], [10.346, 2.421, 14.854], [10.265, 6.696, 18.084], [3.995, 2.876, 19.459], [5.679, 0.641, 23.545], [5.324, 4.422, 19.934], [2.164, 7.584, 16.068], [2.302, 1.756, 19.049], [7.524, 1.144, 19.658], [7.578, 1.33, 17.582], [0.422, 5.57, 21.734], [3.922, 7.045, 23.119], [1.167, 6.1, 19.265], [9.175, 9.702, 22.012], [5.273, 5.782, 18.451], [7.009, 8.415, 19.159], [3.147, 4.29, 15.379], [5.327, 4.277, 15.785], [7.078, 6.366, 19.349], [9.172, 5.893, 23.552], [0.424, 1.788, 23.122], [5.676, 9.706, 22.016], [5.99, 9.938, 19.899], [5.674, 5.897, 23.548], [1.937, 8.072, 19.357], [9.215, 2.068, 19.639], [9.024, 3.931, 17.061], [7.427, 0.32, 21.724], [5.674, 3.083, 23.496], [9.175, 3.08, 23.504], [2.174, 9.708, 22.013], [2.171, 8.336, 23.485], [0.424, 8.296, 21.532], [7.425, 7.042, 23.121], [0.424, 0.323, 21.726], [9.174, 4.452, 22.029], [7.434, 3.042, 21.543], [5.671, 8.337, 23.491], [3.835, 10.314, 17.543], [3.925, 8.297, 21.533], [1.371, 9.674, 17.16], [1.849, 2.909, 14.674], [3.008, 6.174, 18.232], [5.547, 2.23, 15.704], [5.601, 0.634, 17.047], [8.552, 9.812, 19.662], [7.429, 8.292, 21.535], [3.924, 5.569, 21.736], [5.504, 1.728, 18.871], [3.928, 0.323, 21.729], [5.674, 4.457, 22.026], [2.176, 3.082, 23.496], [0.278, 1.621, 17.593], [9.751, 4.728, 19.698], [7.977, 7.395, 17.351], [0.423, 7.044, 23.118], [2.872, 6.524, 13.482], [3.113, 8.345, 17.824], [9.173, 0.636, 23.542], [8.086, 1.681, 14.66], [7.426, 5.569, 21.735], [2.172, 4.455, 22.025], [3.926, 3.045, 21.539], [2.019, 0.834, 17.451], [0.846, 3.55, 11.361], [4.505, 8.404, 15.045], [6.607, 4.913, 17.196], [4.498, 6.099, 16.206], [6.357, 1.604, 14.189], [4.164, 3.922, 17.713], [3.497, 7.01, 15.02], [9.143, 7.464, 13.976], [6.968, 9.518, 17.121], [8.465, 5.914, 14.424], [2.503, 1.783, 16.1], [1.198, 4.376, 17.725], [8.738, 3.662, 13.026], [10.496, 9.27, 18.96], [6.4, 4.259, 14.105], [0.878, 8.8, 15.64], [2.76, 4.814, 17.06]]}, "structure_after_r2SCAN": {"cell_angstrom": [10.5, 10.5, 29.0], "elements": "O O O O O Si Si O Si Si Si Si O O O O O O Si O O O Si O Si Si O Si Si O O O O O O Si O O O O Si O O O O Si Si Si O O O Si Si Si O O O O O O O Si O O O Si O O Si Si O O Hf Hf O Hf Hf O Hf O O O O O Hf O O O O Hf O O Hf Hf Hf Hf Hf O Hf O O Hf Hf O O O O O O O O Hf O O Hf O Hf O O O O O Hf O O Hf O O O O O Hf O O O O Hf O Hf O O O Hf O Al Ag O O O Al O Al Al O O O O O Ag O Al Al", "tags": "111000101010110100111100010011000101110011101011010100111101110001110000212121122211121111122121111122212111222222222221211111122122211121121222111111111111111111", "positions_angstrom": [[7.331, 0.742, 10.004], [1.134, 7.969, 9.81], [4.92, 0.117, 10.749], [3.056, 2.138, 5.57], [9.836, 2.84, 7.863], [6.588, 8.017, 8.82], [7.945, 6.914, 11.218], [6.633, 6.939, 7.616], [2.717, 8.233, 9.58], [5.746, 5.693, 7.128], [7.756, 4.79, 13.291], [9.728, 3.36, 6.309], [8.504, 7.867, 12.369], [1.277, 9.853, 14.288], [7.892, 8.933, 8.665], [1.31, 10.207, 11.679], [4.562, 0.267, 6.738], [6.863, 2.815, 7.803], [4.456, 9.416, 11.73], [9.767, 1.222, 12.424], [7.148, 8.062, 14.68], [6.671, 7.407, 10.306], [1.737, 2.535, 6.404], [1.404, 1.349, 7.48], [3.181, 6.99, 6.983], [0.29, 6.606, 10.083], [0.522, 5.616, 8.812], [4.098, 9.515, 7.604], [7.879, 8.358, 16.121], [3.565, 10.019, 12.923], [2.936, 9.624, 8.756], [5.341, 8.984, 8.493], [10.031, 4.957, 6.434], [9.441, 9.877, 10.632], [1.696, 6.51, 6.582], [10.482, 0.442, 11.207], [3.613, 8.3, 10.918], [5.938, -0.151, 14.738], [3.284, 7.019, 8.618], [5.412, 4.876, 8.489], [2.062, 0.046, 13.098], [0.398, 1.601, 10.059], [6.306, 1.589, 12.398], [1.871, 3.975, 7.172], [2.081, 4.089, 19.795], [6.883, 3.196, 6.208], [1.316, 6.049, 13.1], [9.213, 2.178, 13.578], [3.531, 8.483, 6.481], [1.024, 4.503, 13.499], [0.426, 2.668, 5.448], [5.778, 8.836, 14.165], [5.512, 3.273, 8.603], [0.095, 1.511, 8.436], [9.191, 6.708, 10.173], [7.443, 5.507, 11.865], [0.898, 6.0, 11.473], [0.392, 7.19, 13.885], [6.562, 4.777, 6.079], [2.164, 1.677, 13.1], [9.406, 8.528, 15.433], [8.442, 10.233, 9.407], [9.449, 0.382, 8.338], [4.343, 6.039, 6.403], [8.344, 2.953, 5.601], [6.042, 1.291, 10.846], [5.552, 2.659, 10.095], [5.73, 8.799, 12.543], [0.892, 5.282, 7.274], [4.426, 1.811, 6.361], [4.299, 2.592, 7.784], [5.72, 2.302, 5.513], [7.376, 1.572, 22.936], [0.447, 2.784, 19.036], [2.123, 0.429, 23.355], [8.562, 5.348, 17.985], [3.875, 1.579, 22.936], [5.019, 7.642, 18.356], [9.107, 1.876, 16.528], [2.12, 5.683, 23.363], [0.373, 2.832, 21.357], [9.123, 8.122, 23.305], [10.305, 2.334, 14.775], [10.247, 6.475, 17.865], [3.931, 2.704, 19.285], [5.628, 0.429, 23.359], [5.268, 4.238, 19.761], [2.206, 7.389, 15.923], [2.261, 1.561, 18.876], [7.459, 0.975, 19.511], [7.511, 1.102, 17.429], [0.37, 5.358, 21.549], [3.871, 6.833, 22.933], [1.103, 5.922, 19.105], [9.124, 9.49, 21.827], [5.247, 5.605, 18.289], [6.96, 8.22, 19.021], [3.133, 4.239, 15.24], [5.326, 4.13, 15.649], [7.046, 6.169, 19.188], [9.121, 5.681, 23.366], [0.372, 1.575, 22.936], [5.624, 9.494, 21.83], [5.938, 9.761, 19.721], [5.623, 5.685, 23.363], [1.868, 7.875, 19.202], [9.153, 1.887, 19.417], [9.016, 3.672, 17.007], [7.376, 0.107, 21.538], [5.622, 2.871, 23.31], [9.124, 2.867, 23.319], [2.122, 9.496, 21.827], [2.12, 8.124, 23.299], [0.372, 8.084, 21.346], [7.374, 6.83, 22.935], [0.372, 0.111, 21.541], [9.123, 4.24, 21.844], [7.382, 2.83, 21.357], [5.619, 8.125, 23.305], [3.775, 10.151, 17.385], [3.874, 8.085, 21.347], [1.362, 9.455, 16.962], [1.79, 2.854, 14.606], [2.962, 5.984, 18.054], [5.484, 2.072, 15.561], [5.552, 0.465, 16.91], [8.515, 9.617, 19.517], [7.378, 8.079, 21.349], [3.872, 5.357, 21.55], [5.453, 1.563, 18.72], [3.876, 0.111, 21.543], [5.623, 4.245, 21.841], [2.125, 2.87, 23.311], [0.253, 1.363, 17.435], [9.704, 4.556, 19.535], [7.94, 7.21, 17.205], [0.371, 6.832, 22.933], [2.849, 6.436, 13.356], [3.068, 8.159, 17.694], [9.122, 0.424, 23.357], [8.055, 1.553, 14.553], [7.375, 5.357, 21.549], [2.12, 4.243, 21.84], [3.875, 2.832, 21.354], [2.002, 0.63, 17.272], [0.733, 3.535, 11.385], [4.501, 8.244, 14.852], [6.61, 4.679, 17.072], [4.624, 5.985, 16.066], [6.333, 1.445, 14.107], [4.138, 3.75, 17.539], [3.543, 6.815, 14.902], [9.097, 7.385, 13.919], [6.874, 9.313, 16.992], [8.537, 5.773, 14.282], [2.466, 1.682, 15.971], [1.142, 4.145, 17.532], [8.726, 3.526, 12.879], [10.349, 9.084, 18.577], [6.42, 4.17, 13.984], [0.898, 8.557, 15.4], [2.703, 4.606, 16.944]]}, "run_times": ["melt and quench of 2 cells with the learned potential PET-MAD, 64 runs (162 atoms): 2,179 to 6,500 s each on 4 vCPUs (AMD EPYC, Intel Xeon).", "r²SCAN relaxation, 127 runs (162 atoms): 92 to 948 s each on 16 vCPUs (AMD EPYC, Intel Xeon).", "HSE06 single point, 4 runs (162 atoms): 328 to 1,134 s each on 16 vCPUs (AMD EPYC, Intel Xeon)."]}